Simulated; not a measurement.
{"formula": "Fr2MnCl4", "space_group": "I4/mmm", "property": "orbital make-up of the electronic states", "method": {"name": "r²SCAN+U+rVV10 (U = 1.7 eV on Mn), with Löwdin's projections of the states", "program": "our DFT code", "known_error": "In our tests on eleven compounds of Cr to Ni, VASP's U, which acts on other orbitals than our DFT code's, gave the d states 1 to 9 points more of the valence edge, in one made the lowest empty state another band's, and moved the d states' centre up by up to 0.4 eV and the anion's p down by up to 0.6 in the five where those were compared, while another choice of orbitals often changes a share by 10 to 60% of itself."}, "notes": ["Our DFT code projects the states on free atoms' orbitals, made orthogonal by Löwdin's method, and our own script averages over energy, so counts and shares are approximate.", "A shell's centre is the mean energy of the middle 80% of its filled states, over all its element's atoms, and its marks are the means around their 10% and 90% points. Its count includes its share of the bonds, so a formally empty shell has one too.", "Energies are from the valence-band top, and states are counted down to −12 eV, or −17 for Cl 3p. A shell may have gaps between its marks, so its centre is a mean and needn't be a level. Weight in a distant band can pull a mark far out, and the centre too.", "The U lowers the filled states of the shell that it acts on and raises the empty ones, so these figures depend on its size.", "The shares of the highest filled and the lowest empty state are means over any states that are degenerate with them. Those within 0.3 eV can differ, since a flatter band nearby can outweigh that state.", "The values leave out spin–orbit coupling.", "The remaining notes are on the crystal's structure and ground state.", "Nearly all the compounds of Fr from which the hull is built are copies of like elements' compounds, so a missing competing phase is likelier than usual.", "In our tests on five chlorides and bromides, the gap in r²SCAN with a U was up to 1.5 eV too narrow.", "r²SCAN+U+rVV10 can choose the wrong magnetic order, or give one to a crystal that really has none."], "caution": "Some of these results are doubtful; see the notes after them.", "structure": {"cell": {"a": 5.149, "c": 17.108}, "sites": [["Fr", "4e", 0, 0, 0.3547], ["Mn", "2a", 0, 0, 0], ["Cl", "4c", 0, 0.5, 0], ["Cl", "4e", 0, 0, 0.1474]], "relaxed_in": "r²SCAN+U+rVV10 (U = 1.7 eV on Mn)", "starting_structure": "a guess, made by putting other elements into another crystal's structure, with its cell estimated from like compounds, by learned potentials and a fit to DFT's volumes"}, "values": {"filled_shells": {"Mn 3d": {"electrons_per_atom": 5.2, "centre_eV": -2.56, "lower_mark_eV": -3.7, "upper_mark_eV": -0.5}, "Cl 3p": {"electrons_per_atom": 5.7, "centre_eV": -1.69, "lower_mark_eV": -3.6, "upper_mark_eV": -0.8}}, "shares_within_0.3_eV_of_the_valence_band_top_percent": {"Cl 3p": 61, "Mn 3d": 35, "the rest": 4}, "shares_within_0.3_eV_of_the_conduction_band_bottom_percent": {"Mn 3d": 24, "Cl 3p": 3, "the rest": 73}, "shares_of_the_highest_filled_state_percent": {"Cl 3p": 64, "Mn 3d": 33, "the rest": 3}, "shares_of_the_lowest_empty_state_percent": {"Mn 3d": 4, "Cl 3p": 1, "the rest": 95}}, "ground_state": {"method": "r²SCAN+U+rVV10", "program": "our DFT code", "energy_above_hull_meV_per_atom": 2, "magnetic_order": "antiferromagnetic"}, "notes_on_the_results": {"notes": ["The rest of the states lies in shells that aren't named, such as most elements' outer s, or in no orbital, as between the atoms. At the conduction-band bottom it is so large that the named shells are a poor description. Most metals' empty p shells aren't projected on, so their neighbours' counts and shares take in part of that weight."]}, "run_times": {"this_property": ["Our DFT code, r²SCAN+U+rVV10 single point with density of states (14 atoms, 4×4×4 k-mesh, 648-point k-mesh for the density of states, spin-polarised): 1.7 min on 16 vCPUs (Intel Xeon)."]}}